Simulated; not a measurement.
{"material": "amorphous SiO₂/largely crystalline HfO₂ with an oxide layer of 75% P and 25% Pa", "family": "dipole layers between amorphous silica and largely crystalline hafnia", "design": {"dopant": "P", "codopant": "Pa", "share": 25}, "added_cations_1e14_per_cm2": {"P": 5.44, "Pa": 1.81}, "method": "Learned potentials made this structure. NEP89 quenched the two films, and PET-MAD relaxed them, and then, with every mass set to 25 u, melted the middle of the stack at 5000 K, held it at 3200 K for 4.5 ps, cooled it to 1400 K in 9 ps and then to 100 K, and relaxed it. r²SCAN at 500 eV (PAW, Γ point, dipole correction) then relaxed it for up to 12 steps, towards 0.12 eV/Å. Atoms tagged 0 stayed where the potentials put them, and those tagged 2 moved as one body. The undoped stacks' and crystalline oxides' values were calculated beforehand in the DFT code, with the same PAW files. A threshold shift is the vacuum step of a blank, which is the same stack with a layer of HfO₂, less this stack's. In trials with P alone, no chain of bonds joined the silica to the hafnia in 3 of 16 cells. The shift of such a cell is that of two separate faces with the oxide between them, and not of a bonded gate stack.", "check_against_measurements": "This method missed its check: for six elements, differences between mean shifts were 0.32 V off, where 0.25 was allowed and predicting no change gives 0.44. That supports a large change's direction, and not its size. The other quantities are unchecked. No measured shift was compared for P. No measured shift was compared for Pa.", "limits": "There is no silicon channel, gate metal or fixed charge, and the layer was put at the interface by hand. The potentials have no explicit long-range electrostatics. PET-MAD's energies favour large dipoles more than r²SCAN's do, so it probably exaggerates differences between layers. The slab's free faces can set its gap. The melt's height is fixed by an assumed volume for each oxide, which the added thickness mostly repeats.", "note": "This is one small glass. Its step scatters from glass to glass by 0.6 to 1.2 V, depending on the layer, so only the mean of many is a prediction. A state's shares are as the DFT code divides it among the atoms, and another division would give other shares.", "zero_of_the_shifts": "The blank only adds HfO₂ to HfO₂, which should shift nothing, yet its vacuum step lies 0.26 ± 0.05 V from that of the stack with no layer, for an unknown cause. So the zero of these shifts is unsure by about that much, and those from the blank were mostly more negative than the measured ones.", "threshold_shift_of_all_cells_V": {"mean": -0.594, "standard_error": 0.094, "cells": 126, "mean_from_the_stack_with_no_layer": -0.326}, "r2SCAN": {"vacuum_step_hafnia_less_silica_eV": -2.229, "slab_gap_eV": 2.96, "highest_filled_state_shares": {"O": 0.96, "Si": 0.03, "Hf": 0.0, "P": 0.0, "Pa": 0.0}, "lowest_empty_state_shares": {"O": 0.09, "Si": 0.0, "Hf": 0.01, "P": 0.0, "Pa": 0.9}, "threshold_shift_V": 0.589, "largest_force_left_eV_per_angstrom": 0.077, "dopants": {"P": {"effective_coordination_number": 3.96, "oxygen_bond_angstrom": 1.54, "share_of_its_oxygens_on_Si": 0.12, "share_of_its_oxygens_on_Hf": 0.67}, "Pa": {"effective_coordination_number": 4.09, "oxygen_bond_angstrom": 2.093, "share_of_its_oxygens_on_Si": 0.0, "share_of_its_oxygens_on_Hf": 0.5}}, "Si_O_Si_bridges": 44, "oxygens_on_one_Si": 8, "O_O_bonds": 0}, "HSE06_on_that_structure": {"vacuum_step_hafnia_less_silica_eV": -2.35, "slab_gap_eV": 4.522}, "structure_from_the_learned_potentials": {"cell_angstrom": [10.5, 10.5, 30.0], "elements": "O O Si O Si O Si O O O O Si O Si O O Si O O O O O O Si O O O O Si O O O Si Si Si O O Si O O Si O Si O O Si Si O O Si O Si Si O Si Si O O O O O O O O O O O Si O O Si Si O O Hf Hf O O O Hf Hf O O O O Hf Hf O Hf O Hf Hf O O O O O O O Hf Hf O O O O O O O O O Hf Hf O O O Hf Hf O O Hf O Hf O O O O Hf O Hf Hf O Hf Hf O O O O O Hf O Hf O O O P Pa P O O O O O P O O O O O O O O O O P O P O O Pa O O P", "tags": "0000110011101101010100000011000010000101101100111010111101000110010010101112212211121221222121112122111121111221121212222122211122211222121212211111111111111111111111111111", "positions_angstrom": [[2.664, 7.051, 7.359], [5.564, 3.476, 7.83], [6.219, 0.589, 6.86], [2.446, 10.055, 8.77], [5.477, 3.608, 11.223], [6.242, 0.105, 10.256], [6.163, 3.412, 6.33], [1.375, 8.033, 5.326], [8.19, 9.086, 11.047], [6.931, 6.508, 9.872], [10.414, 8.104, 11.822], [8.824, 4.387, 7.148], [5.591, 5.234, 11.508], [3.435, 2.844, 18.29], [7.292, 1.156, 7.972], [0.469, 5.519, 11.0], [5.41, 6.345, 5.836], [4.228, 6.878, 9.777], [6.736, 7.254, 5.527], [0.06, 9.914, 9.967], [0.376, 8.959, 7.578], [8.032, 5.595, 7.828], [9.531, 3.603, 8.388], [0.558, 3.048, 8.41], [3.46, 4.846, 8.409], [6.916, 9.828, 6.126], [5.648, 7.308, 17.281], [6.581, 2.804, 10.261], [0.179, 8.973, 5.979], [4.008, 6.889, 5.142], [3.392, 2.081, 8.43], [5.607, 4.732, 5.512], [0.535, 3.948, 11.375], [7.649, 8.38, 6.318], [3.836, 6.4, 8.286], [9.908, 4.815, 6.007], [5.872, 1.86, 5.863], [9.73, 9.531, 11.311], [5.21, 6.528, 7.435], [1.43, 7.739, 9.734], [8.962, 1.673, 11.925], [7.77, 8.082, 7.928], [5.569, 6.656, 10.686], [9.484, 6.99, 9.573], [9.162, 8.438, 5.68], [3.307, 0.58, 7.808], [8.078, 6.82, 8.846], [9.83, 0.309, 12.317], [3.245, 4.354, 18.795], [0.934, 4.253, 5.902], [1.301, 4.129, 12.88], [4.21, 3.451, 8.694], [7.132, 1.363, 9.646], [7.755, 1.862, 12.949], [1.113, 9.169, 8.992], [6.634, 9.432, 11.374], [0.987, 2.714, 5.28], [4.183, 3.46, 10.298], [1.383, 4.032, 7.431], [1.86, 5.415, 5.268], [4.829, 0.07, 7.556], [1.046, 3.189, 9.99], [8.585, 1.315, 10.357], [2.594, 0.757, 6.353], [7.766, 3.491, 6.348], [9.771, 3.083, 11.86], [0.278, 0.039, 5.473], [2.464, 6.873, 5.739], [5.724, 8.084, 11.426], [0.528, 1.597, 7.662], [0.228, 7.045, 10.591], [1.073, 1.298, 6.132], [2.209, 3.609, 21.229], [1.996, 5.76, 14.734], [3.298, 5.107, 20.677], [2.46, 8.664, 24.437], [0.99, 8.667, 23.044], [4.756, 2.705, 17.311], [8.961, 8.675, 22.836], [2.462, 1.662, 24.436], [6.107, 7.061, 19.409], [4.142, 0.434, 16.658], [10.415, 6.576, 16.747], [1.315, 10.415, 24.858], [10.138, 10.298, 21.243], [2.462, 5.16, 24.434], [10.378, 3.413, 23.321], [8.304, 3.392, 17.294], [7.715, 5.165, 24.421], [3.76, 6.912, 24.807], [5.124, 6.914, 23.331], [2.463, 1.622, 21.05], [3.758, 10.413, 24.812], [7.664, 0.122, 21.194], [0.074, 0.776, 17.217], [9.901, 8.587, 18.868], [8.961, 1.664, 22.839], [2.081, 2.243, 17.535], [0.993, 5.162, 23.038], [5.122, 10.414, 23.334], [9.151, 5.233, 20.742], [4.347, 8.607, 15.258], [2.229, 10.157, 21.098], [10.176, 5.312, 18.956], [3.707, 8.668, 22.851], [2.092, 7.655, 17.312], [7.113, 8.861, 19.434], [9.985, 3.35, 21.195], [4.93, 10.222, 21.166], [6.237, 8.665, 23.038], [5.126, 3.413, 23.331], [6.297, 0.227, 19.773], [7.695, 6.786, 20.69], [6.239, 1.662, 23.044], [10.176, 7.022, 21.119], [10.38, 6.914, 23.32], [3.457, 8.715, 20.773], [9.012, 6.917, 24.789], [6.569, 10.412, 24.856], [7.714, 8.665, 24.423], [8.965, 5.166, 22.836], [0.736, 7.04, 18.727], [1.314, 3.414, 24.858], [9.01, 10.417, 24.799], [3.711, 1.661, 22.85], [8.588, 0.611, 18.928], [5.919, 1.263, 13.527], [2.287, 6.893, 20.114], [7.716, 1.663, 24.427], [10.376, 10.417, 23.324], [3.759, 3.41, 24.807], [9.108, 9.818, 17.471], [9.251, 1.441, 20.651], [6.239, 5.165, 23.037], [6.57, 3.418, 24.852], [1.317, 6.911, 24.852], [4.785, 6.883, 21.048], [9.009, 3.416, 24.792], [8.746, 8.693, 20.742], [3.711, 5.16, 22.851], [3.582, 9.002, 17.15], [0.993, 1.665, 23.042], [6.571, 6.916, 24.851], [4.462, 8.71, 19.015], [3.361, 9.446, 14.383], [9.161, 4.914, 16.752], [0.818, 4.932, 14.157], [7.498, 6.292, 15.636], [7.793, 6.553, 18.028], [2.257, 9.722, 15.502], [2.53, 8.526, 13.46], [6.067, 1.664, 15.492], [6.204, 3.739, 20.162], [10.282, 6.053, 13.86], [7.651, 8.669, 16.61], [6.469, 10.032, 12.835], [10.126, 9.076, 15.737], [3.998, 0.174, 13.776], [0.821, 1.497, 19.546], [5.911, 4.914, 19.223], [5.222, 2.827, 12.59], [0.19, 4.012, 15.212], [6.309, 2.32, 19.643], [5.344, 1.332, 16.788], [3.667, 1.804, 19.519], [7.116, 7.232, 16.766], [5.0, 3.76, 21.164], [2.134, 10.255, 18.234], [0.926, 7.779, 15.002], [7.539, 3.967, 20.847], [6.31, 0.622, 17.716], [1.275, 1.008, 18.11]]}, "structure_after_r2SCAN": {"cell_angstrom": [10.5, 10.5, 30.0], "elements": "O O Si O Si O Si O O O O Si O Si O O Si O O O O O O Si O O O O Si O O O Si Si Si O O Si O O Si O Si O O Si Si O O Si O Si Si O Si Si O O O O O O O O O O O Si O O Si Si O O Hf Hf O O O Hf Hf O O O O Hf Hf O Hf O Hf Hf O O O O O O O Hf Hf O O O O O O O O O Hf Hf O O O Hf Hf O O Hf O Hf O O O O Hf O Hf Hf O Hf Hf O O O O O Hf O Hf O O O P Pa P O O O O O P O O O O O O O O O O P O P O O Pa O O P", "tags": "0000110011101101010100000011000010000101101100111010111101000110010010101112212211121221222121112122111121111221121212222122211122211222121212211111111111111111111111111111", "positions_angstrom": [[2.664, 7.051, 7.359], [5.564, 3.476, 7.83], [6.219, 0.589, 6.86], [2.446, 10.055, 8.77], [5.538, 3.63, 11.215], [6.333, 0.171, 10.285], [6.163, 3.412, 6.33], [1.375, 8.033, 5.326], [8.261, 9.03, 10.891], [6.965, 6.533, 9.886], [10.446, 8.031, 11.787], [8.824, 4.387, 7.148], [5.607, 5.262, 11.495], [4.31, 2.494, 18.199], [7.292, 1.156, 7.972], [0.555, 5.479, 11.03], [5.41, 6.345, 5.836], [4.249, 6.893, 9.77], [6.736, 7.254, 5.527], [0.12, 9.887, 9.963], [0.376, 8.959, 7.578], [8.032, 5.595, 7.828], [9.531, 3.603, 8.388], [0.558, 3.048, 8.41], [3.46, 4.846, 8.409], [6.916, 9.828, 6.126], [6.337, 7.128, 17.053], [6.658, 2.851, 10.244], [0.179, 8.973, 5.979], [4.008, 6.889, 5.142], [3.392, 2.081, 8.43], [5.607, 4.732, 5.512], [0.763, 3.906, 11.327], [7.649, 8.38, 6.318], [3.836, 6.4, 8.286], [9.908, 4.815, 6.007], [5.872, 1.86, 5.863], [9.78, 9.458, 11.271], [5.21, 6.528, 7.435], [1.465, 7.696, 9.699], [9.146, 1.67, 11.839], [7.77, 8.082, 7.928], [5.594, 6.687, 10.679], [9.536, 6.897, 9.532], [9.162, 8.438, 5.68], [3.307, 0.58, 7.808], [8.101, 6.818, 8.839], [9.866, 0.244, 12.265], [4.074, 4.004, 18.681], [0.934, 4.253, 5.902], [1.763, 4.037, 12.679], [4.21, 3.451, 8.694], [7.212, 1.417, 9.631], [7.943, 1.98, 12.827], [1.143, 9.137, 8.973], [6.748, 9.433, 11.311], [0.987, 2.714, 5.28], [4.237, 3.447, 10.301], [1.383, 4.032, 7.431], [1.86, 5.415, 5.268], [4.829, 0.07, 7.556], [1.165, 3.171, 9.926], [8.705, 1.392, 10.28], [2.594, 0.757, 6.353], [7.766, 3.491, 6.348], [10.079, 3.0, 11.914], [0.278, 0.039, 5.473], [2.464, 6.873, 5.739], [5.759, 8.142, 11.393], [0.528, 1.597, 7.662], [0.271, 6.983, 10.553], [1.073, 1.298, 6.132], [3.138, 3.377, 21.154], [2.705, 5.537, 14.528], [4.227, 4.848, 20.532], [3.383, 8.414, 24.326], [1.912, 8.417, 22.932], [5.617, 2.366, 17.215], [9.883, 8.425, 22.725], [3.385, 1.412, 24.325], [6.972, 6.891, 19.288], [5.108, 0.007, 16.723], [11.184, 6.377, 16.69], [2.237, 10.165, 24.746], [11.048, 10.028, 21.131], [3.384, 4.91, 24.323], [11.3, 3.163, 23.21], [9.003, 3.281, 17.162], [8.637, 4.916, 24.31], [4.682, 6.663, 24.696], [6.047, 6.665, 23.22], [3.381, 1.385, 20.981], [4.681, 10.163, 24.701], [8.568, -0.107, 21.082], [0.994, 0.335, 17.235], [10.717, 8.339, 18.749], [9.884, 1.415, 22.728], [3.012, 1.78, 17.448], [1.916, 4.913, 22.927], [6.045, 10.164, 23.222], [10.037, 4.997, 20.63], [5.058, 8.402, 14.985], [3.156, 9.935, 21.135], [10.962, 5.096, 18.822], [4.629, 8.418, 22.74], [2.927, 7.301, 17.2], [8.04, 8.689, 19.245], [10.89, 3.123, 21.075], [5.863, 9.949, 21.041], [7.159, 8.416, 22.926], [6.048, 3.164, 23.22], [7.216, 0.044, 19.665], [8.579, 6.592, 20.538], [7.161, 1.413, 22.933], [11.077, 6.782, 20.984], [11.302, 6.665, 23.208], [4.338, 8.483, 20.67], [9.934, 6.668, 24.678], [7.491, 10.162, 24.744], [8.636, 8.416, 24.312], [9.887, 4.916, 22.725], [1.565, 6.791, 18.656], [2.237, 3.165, 24.746], [9.932, 10.167, 24.688], [4.633, 1.411, 22.739], [9.482, 0.454, 18.849], [6.2, 1.267, 13.425], [3.179, 6.627, 20.0], [8.639, 1.413, 24.316], [11.299, 10.167, 23.213], [4.681, 3.16, 24.696], [9.833, 9.585, 17.395], [10.196, 1.198, 20.548], [7.161, 4.916, 22.926], [7.492, 3.168, 24.741], [2.239, 6.662, 24.741], [5.684, 6.665, 20.97], [9.932, 3.166, 24.681], [9.638, 8.468, 20.625], [4.633, 4.91, 22.739], [4.503, 8.578, 17.018], [1.915, 1.416, 22.931], [7.493, 6.666, 24.739], [5.367, 8.392, 18.925], [3.956, 9.289, 14.336], [9.896, 4.746, 16.555], [1.474, 4.736, 14.054], [8.21, 6.108, 15.45], [8.482, 6.369, 17.829], [3.015, 9.411, 15.612], [3.03, 8.448, 13.429], [6.779, 1.349, 15.336], [7.066, 3.534, 20.027], [10.901, 5.871, 13.974], [8.349, 8.481, 16.44], [6.778, 10.028, 12.784], [10.837, 8.837, 15.707], [4.389, 0.128, 13.807], [1.758, 1.2, 19.494], [6.671, 4.733, 19.15], [5.346, 2.83, 12.586], [0.954, 3.746, 15.096], [7.194, 2.133, 19.477], [6.238, 1.009, 16.701], [4.597, 1.497, 19.455], [7.819, 7.053, 16.56], [5.907, 3.49, 21.072], [3.055, 9.835, 18.308], [1.668, 7.54, 15.035], [8.411, 3.79, 20.677], [7.339, 0.422, 17.566], [2.205, 0.584, 18.098]]}, "run_times": ["melt and quench of 2 cells with the learned potential PET-MAD, 64 runs (172 atoms): 2,131 to 17,304 s each on 4 vCPUs (AMD EPYC, Intel Xeon).", "r²SCAN relaxation, 128 runs (172 atoms): 285 to 2,963 s each on 16 vCPUs (AMD EPYC, Intel Xeon).", "HSE06 single point, 4 runs (172 atoms): 396 to 627 s each on 16 vCPUs (AMD EPYC)."]}